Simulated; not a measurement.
{"formula": "CaHfWO6", "space_group": "P-31c", "property": "elastic stiffness", "method": {"name": "r²SCAN, from the stresses under strains of about 1% with the atoms relaxed, at 0 K", "program": "dft", "known_error": "In our tests of r²SCAN on semiconductors and insulators without moments, the bulk modulus was typically 6% from the measured one (167 crystals), and the shear modulus 4%, mostly too high (57)."}, "notes": ["The constants are the independent ones, in Voigt's notation, with x along a and y in the plane of a and b.", "The first three moduli are a polycrystal's, as Hill's means of Reuss's and Voigt's bounds, and they give the sound speeds and the Debye temperature. The hydrostatic bulk modulus is a single crystal's, in the limit of zero pressure. The minimum conductivity is Cahill's estimate of what vibrations alone would carry in the same solid fully disordered, at high temperature, and isn't the crystal's.", "An elastically stable crystal can still have unstable vibrations.", "The values leave out spin–orbit coupling.", "The remaining notes are on the crystal's structure and ground state.", "In a wide-gap oxide of Ti, V, Nb, Ta, Mo or W, the gap in r²SCAN is typically 0 to 15% below the measured edge of absorption, by our tests."], "structure": {"cell": {"a": 5.313, "c": 9.839}, "sites": [["Ca", "2b", 0, 0, 0], ["Hf", "2c", "1/3", "2/3", 0.25], ["W", "2d", "2/3", "1/3", 0.25], ["O", "12i", 0.0215, 0.3786, 0.6412]], "relaxed_in": "r²SCAN", "starting_structure": "a calculated one from the Alexandria database"}, "values": {"bulk_modulus_GPa": 111, "shear_modulus_GPa": 54.1, "young_modulus_GPa": 140, "poisson_ratio": 0.29, "elastically_stable": true, "elastic_constants_GPa": {"C11": 267, "C12": 134, "C13": 59.3, "C33": 106, "C44": 45.5, "C15": 11.8}, "density_g_per_cm3": 6.88, "hydrostatic_bulk_modulus_GPa": 94.6, "bulk_modulus_bounds_GPa": [94.6, 127], "shear_modulus_bounds_GPa": [50.6, 57.5], "universal_anisotropy_index": 1.0, "bulk_over_shear_modulus": 2.05, "young_moduli_along_x_y_z_GPa": [185, 185, 88.8], "linear_compressibilities_along_x_y_z_per_TPa": [1.32, 1.32, 7.93], "longitudinal_sound_speed_km_per_s": 5.16, "transverse_sound_speed_km_per_s": 2.8, "mean_sound_speed_km_per_s": 3.13, "debye_temperature_K": 392, "minimum_lattice_thermal_conductivity_W_per_m_K": 1.1}, "ground_state": {"method": "r²SCAN", "program": "dft", "energy_above_hull_meV_per_atom": 106, "magnetic_order": "none"}, "run_times": {"this_property": ["r²SCAN relaxation in a fixed cell for the elastic constants, 5 runs (18 atoms, 75 k-points): from 8 s (1 step) to 16 s (6 steps) on 16 vCPUs (AMD EPYC), summing to 66 s."]}}